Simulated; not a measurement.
{"reaction": "TaMe3 → TaMe2 + Me", "what": "Loss of Me from trimethyltantalum as a radical, in the gas", "ligands": {"Me": "methyl"}, "about": "Each species is calculated as one uncharged molecule in vacuum, in its lowest form found, whatever its form in a real solid, liquid or vapour. Molecules are chosen to fill series, and some have never been made.", "series": ["Loss of Me from MMe3 as a radical, in the gas", "Loss of X from TaX3 as a radical, in the gas", "Loss of Me from TaMeₙ as a radical, in the gas"], "method": {"program": "The DFT code, in Gaussian basis sets, with all electrons and scalar relativity (X2C).", "structures": "Shapes, conformers and spins were searched with the learned potential OrbMol-v2. The lowest few of each spin were then relaxed in PBE0-D3(BJ), which also gave the harmonic vibrations. That used x2c-TZVPPall on C and H, and the energies' basis on other atoms.", "energies": "Single points on those structures, each with a search for lower electronic states, in x2c-TZVPPall (quadruple zeta from K on) with added diffuse functions, and with no counterpoise correction. Open shells are unrestricted, and so is a singlet where that lowers it. Each species has the spin that is lowest in ωB97M-V, which is the main method. ωB97M(2) is a double hybrid. Its second-order term can fail badly for a partly filled d shell, above all in the first row.", "CCSD(T)": "On restricted Hartree–Fock orbitals, in x2c-TZVPPall, plus MP2's change on going to x2c-QZVPPall with added diffuse functions. Hf to Hg instead have cc-pwCVTZ-PP and cc-pwCVQZ-PP, with core potentials. The valence is correlated, with any shells just under it, and the rest is frozen. It isn't extrapolated to a complete basis.", "thermal_terms": "An ideal gas at 1 bar, of rigid rotors with PBE0-D3(BJ)'s unscaled harmonic vibrations. The entropy of modes under about 100 cm⁻¹ is damped by Grimme's formula. Only one conformer counts, so entropies and free energies of floppy molecules are rough. All the methods share these terms, and the spin–orbit shift.", "charges_and_bond_orders": "Intrinsic charges and spin populations come from the DFT code's own form of intrinsic atomic orbitals, and bond orders are Wiberg–Mayer indices in similar orbitals.", "spin_orbit_coupling": "Its shift is that of self-consistent two-component PBE0, in a triple-zeta basis with spin–orbit core potentials on heavy atoms. A light degenerate radical has its first-order lowering instead, and a free F, Cl or Br atom has its hydride's shift plus that lowering (an atom's from the DFT code's built-in PBE atom)."}, "check_against_measurements": "On 30 measured transition metals' bond enthalpies (nearly all to F, Cl or methyl, and none of them to Zr or Hf), ωB97M-V is off by a mean of 18 kJ/mol (4.8%), and passes the marks that were set beforehand. Its changes between like molecules are 23% off, and 47 of the 49 clear ones have the right sign. The other methods' mean errors are PBE0-D3(BJ) 3.7%, r²SCAN-D4 6.2%, ωB97M(2) 5.3%, CCSD(T) 3.8% on 25. CCSD(T)'s leaves out 1 case with a free Cu atom or opposed spins, withheld by a rule made after this check showed that such values can be far off.", "check_of_the_search": "Of 139 random reactions that were searched again, with 2.5 times the effort and other random starts, 0 of 263 species and 2 of 32 saddles came out over 4 kJ/mol lower. The largest fall in a barrier was 41 kJ/mol (13%). The reaction enthalpies moved by a mean of 0.1 kJ/mol (0.04%). That leaves out 1 whose repeat hadn't ended.", "doubts": ["Some of these results are doubtful; see the notes after them."], "products_less_reactants": {"enthalpy_at_298_K_kJ_per_mol": {"ωB97M-V": 308.8, "PBE0-D3(BJ)": 309.3, "r²SCAN-D4": 298.0, "ωB97M(2)": 313.6, "CCSD(T)": 306.2}, "agreement": "The 5 values agree on its sign. They span 16 kJ/mol, or 5% of ωB97M-V's.", "its_parts_kJ_per_mol": {"ωB97M-V electronic energy": 315.5, "spin–orbit shift": 2.7, "PBE0-D3(BJ) zero-point energy": -12.2, "heating to 298 K": 2.7}, "PBE0-D3(BJ)_entropy_at_298_K_J_per_mol_K": 136, "ωB97M-V_Gibbs_energy_at_1_bar_kJ_per_mol": {"298 K": 268, "500 K": 239, "700 K": 210}, "D3(BJ)_dispersion's_part_of_PBE0's_value_kJ_per_mol": 5.8}, "the_broken_bond_in_PBE0-D3(BJ)": {"ligand": "Me", "distances_Å": {"Ta–C": 2.116}, "bond_order": 0.96, "relaxed_force_constant_N_per_m": 214, "ligand's_intrinsic_charge_e": -0.34, "ligand's_Bader_charge_e": -0.51, "electronic_energy_to_part_the_unrelaxed_fragments_kJ_per_mol": 358, "their_relaxation_afterwards_kJ_per_mol": {"the rest": -7, "the ligand": -35}}, "ceilings_on_the_rate": {"method": "A rough ceiling, as no path was searched: the equilibrium constant, times the rate at which the two products would rejoin if every collision of hard spheres 5 Å across did so, and at most kT/h. A barrier to rejoining, a change of spin or the need to line up makes the real rate lower, perhaps by powers of ten. It's the forward rate alone, in the high-pressure limit, so a small molecule at a reactor's pressure can be far slower, and a surface far faster. The rates aren't checked against measurements, and an error of 10 kJ/mol changes one 8-fold at 300 °C. The methods share their entropies, whose error can be tenfold too, and isn't in the spread.", "200 °C": {"log10_of_the_rate_per_s": {"ωB97M-V": -16.8, "PBE0-D3(BJ)": -16.9, "r²SCAN-D4": -15.6, "ωB97M(2)": -17.3, "CCSD(T)": -16.5}, "spread_across_methods_in_powers_of_ten": 1.7, "in_ωB97M-V": {"set_by": "the products' parting", "ΔH_kJ_per_mol": 308, "log10_of_the_prefactor_of_exp(−ΔH/RT)_per_s": 17.2}}, "300 °C": {"log10_of_the_rate_per_s": {"ωB97M-V": -10.9, "PBE0-D3(BJ)": -10.9, "r²SCAN-D4": -9.9, "ωB97M(2)": -11.3, "CCSD(T)": -10.6}, "spread_across_methods_in_powers_of_ten": 1.4, "in_ωB97M-V": {"set_by": "the products' parting", "ΔH_kJ_per_mol": 307, "log10_of_the_prefactor_of_exp(−ΔH/RT)_per_s": 17.1}}, "400 °C": {"log10_of_the_rate_per_s": {"ωB97M-V": -6.7, "PBE0-D3(BJ)": -6.7, "r²SCAN-D4": -5.8, "ωB97M(2)": -7.0, "CCSD(T)": -6.5}, "spread_across_methods_in_powers_of_ten": 1.2, "in_ωB97M-V": {"set_by": "the products' parting", "ΔH_kJ_per_mol": 306, "log10_of_the_prefactor_of_exp(−ΔH/RT)_per_s": 17.0}}}, "species": [{"species": "TaMe3", "name": "trimethyltantalum", "formula": "C3H9Ta", "spin": "singlet", "⟨S²⟩_in_ωB97M-V": 0.353, "spins_tried": ["singlet", "triplet"], "electronic_energies_of_other_low_spins_over_this_one_kJ_per_mol": {"triplet": {"ωB97M-V": 8.1, "PBE0-D3(BJ)": -2.1, "r²SCAN-D4": 5.2, "ωB97M(2)": 5.2}}, "starts_relaxed": {"by the learned potential": 34, "by DFT, until clearly higher": 2}, "in_PBE0-D3(BJ)": {"bonds_to_the_centre": [{"ligand": "Me", "count": 1, "distances_Å": {"Ta–C": 2.103}, "bond_order": 0.97, "relaxed_force_constant_N_per_m": 175, "ligand's_intrinsic_charge_e": -0.34}, {"ligand": "Me", "count": 2, "distances_Å": {"Ta–C": 2.116}, "bond_order": 0.96, "relaxed_force_constant_N_per_m": 214, "ligand's_intrinsic_charge_e": -0.34}], "angles_degrees": {"C–Ta–C": [114, 122]}, "centre's_charge_e": {"intrinsic": 1.01, "Bader": 1.55}, "centre's_intrinsic_spin_population": 0.0, "dipole_moment_D": 0.13, "highest_filled_level_eV": -4.69, "orbital_gap_eV": 3.47, "zero_point_energy_kJ_per_mol": 263.9, "entropy_at_298_K_J_per_mol_K": 395, "strongest_harmonic_infrared_bands_[cm⁻¹,km/mol]": [[478, 34], [532, 35], [1149, 51], [1164, 46], [1402, 28]], "atoms_Å": "Ta 0.000 0.000 0.000; C -1.716 -0.500 -1.108; H -2.149 0.515 -1.224; H -1.532 -0.904 -2.107; H -2.449 -1.122 -0.587; C 0.077 -0.196 2.105; H 0.894 -0.878 2.374; H -0.846 -0.584 2.549; H 0.287 0.788 2.549; C 1.898 0.237 -0.905; H 2.604 -0.471 -0.451; H 1.899 0.069 -1.987; H 2.260 1.258 -0.713"}}, {"species": "TaMe2", "name": "dimethyltantalum", "formula": "C2H6Ta", "spin": "doublet", "⟨S²⟩_in_ωB97M-V": 0.844, "spins_tried": ["doublet", "quartet"], "electronic_energies_of_other_low_spins_over_this_one_kJ_per_mol": {"quartet": {"ωB97M-V": 18.4, "PBE0-D3(BJ)": -2.3, "r²SCAN-D4": 8.3, "ωB97M(2)": 8.9}}, "starts_relaxed": {"by the learned potential": 34, "by DFT, until clearly higher": 2}, "in_PBE0-D3(BJ)": {"bonds_to_the_centre": [{"ligand": "Me", "count": 2, "distances_Å": {"Ta–C": 2.078}, "bond_order": 1.01, "relaxed_force_constant_N_per_m": 188, "ligand's_intrinsic_charge_e": -0.31}], "angles_degrees": {"C–Ta–C": [132]}, "centre's_charge_e": {"intrinsic": 0.63, "Bader": 1.01}, "centre's_intrinsic_spin_population": 1.02, "dipole_moment_D": 0.17, "highest_filled_level_eV": -4.99, "orbital_gap_eV": 3.31, "zero_point_energy_kJ_per_mol": 173.5, "entropy_at_298_K_J_per_mol_K": 336, "strongest_harmonic_infrared_bands_[cm⁻¹,km/mol]": [[269, 14], [405, 8], [584, 40], [1148, 61], [1396, 26]], "atoms_Å": "Ta 0.000 0.000 0.000; C -0.377 1.064 -1.745; H -1.196 1.765 -1.892; H -0.446 0.253 -2.496; H 0.588 1.584 -1.907; C -0.980 -0.057 1.832; H -1.191 -1.139 1.942; H -0.162 0.193 2.535; H -1.869 0.515 2.091"}}, {"species": "Me", "name": "methyl radical", "formula": "CH3", "smiles": "[CH3]", "spin": "doublet", "⟨S²⟩_in_ωB97M-V": 0.753}], "notes_on_the_results": {"doubts": ["In ωB97M-V, TaMe3 is a mixture of spins (⟨S²⟩ is 0.35, against 0.00 for a pure singlet), and its energy isn't corrected for that.", "The methods disagree on the spin of TaMe3: the triplet is lower in PBE0-D3(BJ). Every value is for the singlet.", "The methods disagree on the spin of TaMe2: the quartet is lower in PBE0-D3(BJ). Every value is for the doublet."]}, "run_times": ["search over shapes, conformers and spins, with the learned potential OrbMol-v2, 3 runs (4 to 13 atoms): 14 to 61 s each on 4 vCPUs (AMD EPYC, Intel Xeon).", "PBE0-D3(BJ) relaxations and vibrations, in the DFT code (13 atoms): 724 s on 8 vCPUs (AMD EPYC).", "single points in four functionals, with PBE0's charges and bond orders, in the DFT code, 2 runs (13 atoms): 207 to 226 s each on 8 vCPUs (AMD EPYC).", "PBE0-D3(BJ) relaxations and vibrations, in the DFT code, 2 runs (4 to 9 atoms): 14 to 872 s each on 4 vCPUs (AMD EPYC, Intel Xeon).", "single points in four functionals, with PBE0's charges and bond orders, in the DFT code, 3 runs (4 to 9 atoms): 15 to 379 s each on 4 vCPUs (AMD EPYC).", "PBE0 single points without and with spin–orbit coupling, in the DFT code, 3 runs (4 to 13 atoms): 3 to 105 s each on 4 vCPUs (AMD EPYC).", "CCSD(T) in a triple-zeta basis, and MP2 in a quadruple-zeta one, in the DFT code, 2 runs (9 to 13 atoms): 66 to 164 s each on 16 vCPUs (AMD EPYC).", "CCSD(T) in a triple-zeta basis, and MP2 in a quadruple-zeta one, in the DFT code (4 atoms): 4 s on 4 vCPUs (AMD EPYC).", "PBE0-D3(BJ) single points of the two unrelaxed fragments, in the DFT code (9 atoms): 28 s on 4 vCPUs (AMD EPYC)."]}